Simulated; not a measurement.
{"formula": "CrFeCoSi", "space_group": "F-43m", "property": "magnetic moments under pressure", "method": {"name": "r²SCAN, from cells of slightly less and more volume with the shape and atoms relaxed, at 0 K", "program": "dft", "known_error": "In our tests of r²SCAN on three strongly magnetic metals, the net moment's fall with pressure was within 12% of the measured one in two of them, but three times too small in YFe₂, and in 29 crystals whose d ln m/d ln V was 1 or more, another meta-GGA found no magnetic order in half, and typically differed by a factor of two in the rest."}, "notes": ["The remaining notes are on the crystal's structure and ground state.", "r²SCAN puts the magnetic metals Cr, Fe and Co too low in energy beside many of their compounds, so one that has been made can seem unstable, most of all where that element is among its competing phases.", "r²SCAN can give a metal moments that are too large, or that the real one lacks, and can choose the wrong order."], "structure": {"cell": {"a": 5.568}, "sites": [["Cr", "4a", 0, 0, 0], ["Fe", "4c", 0.25, 0.25, 0.25], ["Co", "4d", 0.75, 0.75, 0.75], ["Si", "4b", 0.5, 0.5, 0.5]], "relaxed_in": "r²SCAN", "starting_structure": "a calculated one from the Open Quantum Materials Database"}, "values": {"log_moment_slope_with_log_volume": 0.94, "hydrostatic_bulk_modulus_GPa": 247}, "ground_state": {"method": "r²SCAN", "program": "dft", "energy_above_hull_meV_per_atom": 138, "magnetic_order": "ferromagnetic"}, "notes_on_the_results": {"notes": ["With 2% less and more volume (steps of 0.02 in ln V), and the shape and atoms relaxed, in the same magnetic order, the pressure changes by +5.21 and −4.69 GPa, which is a bulk modulus of 247 GPa.", "The integral of the spin density's size, which is 0.93 μB per atom, changes by −1.75% when squeezed and by +2.01% when stretched, so d ln m/d ln V is 0.94. The net moment doesn't change."]}, "run_times": {"this_property": ["r²SCAN relaxation in a fixed cell, 3 runs (4 atoms, 17×17×17 k-mesh, spin-polarised, 1 step): 6 to 13 s each on 16 vCPUs (Intel Xeon), summing to 31 s."]}}